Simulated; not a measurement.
{"formula": "LaAgBr4", "space_group": "C2/m", "property": "effective masses", "method": {"name": "r²SCAN+rVV10 without spin–orbit coupling or phonons, as the bare bands' conductivity masses, averaged over each edge's carriers at 300 K", "program": "The DFT code and BoltzTraP2 26.3.1", "known_error": "In our tests against HSE06 with spin–orbit coupling, r²SCAN's mean masses were 8% off for the electrons of 12 semiconductors and 13% off for the holes of nine, which were mostly too light."}, "notes": ["The layers lie in the bc plane.", "A carrier's mass is the harmonic mean over directions.", "The distance to the next band is the least at one k-point, among the states within 0.1 eV of the edge.", "Values are capped at 50 mₑ. A heavier mass is only rough, and the interpolation's noise can make it far too light.", "Coordinates of k are in the reciprocal axes of the conventional cell.", "The remaining notes are on the crystal's structure and ground state.", "r²SCAN+rVV10 puts Cu's and Ag's filled d levels too high, so such a compound's gap is typically 1 to 2 eV too narrow, and can close."], "structure": {"cell": {"a": 14.245, "b": 4.363, "c": 6.901, "beta": 115.98}, "sites": [["Ag", "2a", 0, 0, 0], ["La", "2d", 0, 0.5, 0.5], ["Br", "4i", 0.1343, 0, 0.4698], ["Br", "4i", 0.3762, 0, 0.0364]], "relaxed_in": "r²SCAN+rVV10", "starting_structure": "a calculated one from the Alexandria database"}, "values": {"electron_mass_mₑ": 2.5, "electron_masses_by_direction_mₑ": {"along a": 1.6, "along b": 1.7, "normal to the ab plane": "over 50"}, "electron_mass_within_layers_mₑ": 2.8, "electron_density_of_states_mass_mₑ": 4.6, "effective_density_of_conduction_states_at_300_K_per_cm3": 2.5e+20, "conduction_bottom_at": "zone-boundary point k = (1, 0, 0)", "distance_to_the_next_conduction_band_eV": 0.26, "hole_mass_mₑ": 1.4, "hole_masses_by_direction_mₑ": {"along b": 0.64, "at 8° from a": 2.2, "at 8° from the normal to the ab plane": 8.5}, "hole_mass_within_layers_mₑ": 1.1, "hole_density_of_states_mass_mₑ": 2.0, "effective_density_of_valence_states_at_300_K_per_cm3": 7e+19, "valence_top_at": "zone-boundary point k = (1, 0, −0.5)", "distance_to_the_next_valence_band_eV": 0.32}, "ground_state": {"method": "r²SCAN+rVV10", "program": "dft", "energy_above_hull_meV_per_atom": 100, "magnetic_order": "none"}, "notes_on_the_results": {"notes": ["The conduction band comes within 0.02 eV of its bottom at the zone-boundary point k = (1, 0, −0.5) too.", "Electrons, whose edge lies at the zone-boundary point k = (1, 0, 0): 1.64 mₑ along a, 1.68 along b and 2400 normal to the ab plane, with a harmonic mean of 2.48. Within the layers the mass runs from 1.68 mₑ along b to 8.50 along c, with a harmonic mean of 2.80. Their band comes within 0.02 eV of that edge at the zone-boundary point k = (1, 0, −0.5), where the gap counts as direct. Their density-of-states mass, with all bands and valleys, is 4.62 mₑ. At the edge's own wavevector, the next band lies 0.36 eV higher. Among the states within 0.1 eV of the edge, that vertical distance falls to about 0.26 eV."]}, "run_times": {"this_property": ["r²SCAN+rVV10 single point with band energies, 2 runs (6 atoms, 48 k-points): 6 s (bands at 1 k-point) and 15 s (bands at 85 k-points) on 4 vCPUs (Intel Xeon).", "r²SCAN+rVV10 single point with band energies, 4 runs (6 atoms, 48 k-points): from 5 s (bands at 259 k-points) to 18 s (bands at 320 k-points) on 16 vCPUs, summing to 49 s.", "BoltzTraP2, band interpolation and Boltzmann transport (6 atoms, 6 bands, 597 irreducible k-points): 7 s on 4 vCPUs (Intel Xeon).", "Together these used 15 vCPU-minutes."]}}